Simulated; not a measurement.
{"formula": "C2H2BClF3N", "space_group": "P-1", "property": "refractive index and optical absorption", "method": {"name": "r²SCAN+rVV10 by independent particles, moved to HSE06's gap, without excitons, local fields, phonons or spin–orbit coupling", "program": "dft", "known_error": "In our tests on three crystals of molecules or rare-gas atoms the refractive index was 6 to 9% too high, partly because their relaxed cells are denser than the measured ones."}, "notes": ["Local fields, which are strong in a molecule or a molecular ion, would lower the index most along its bonds, and can halve the birefringence.", "The onsets rest on HSE06's gap, which is too narrow in such crystals, and leave out excitons, which lower a real edge and so take back much of that error, or reverse it. In our two tests, that gap lay 0.3 and 0.4 eV above the measured edge of absorption.", "Coordinates of k are in the reciprocal axes of the conventional cell.", "The remaining notes are on the crystal's structure and ground state.", "In a crystal of molecules, the gap in r²SCAN+rVV10 was typically 35 to 45% narrower than by G₀W₀ in our tests."], "values": {"refractive_index_at_long_wavelengths": 1.56, "electronic_permittivity": 2.42, "refractive_index_at_589_nm": 1.57, "refractive_index_at_589_nm_by_polarisation": {"nearly perpendicular to the ac plane": 1.48, "at 19° from c": 1.61, "at 22° from a": 1.62}, "birefringence_at_long_wavelengths": 0.13, "birefringence_at_589_nm": 0.138, "abbe_number": 59, "onset_of_direct_absorption_at_1_per_μm_eV": 6.34, "onset_above_band_gap_eV": 0.08, "onset_of_direct_absorption_at_10_per_μm_eV": 6.98, "direct_absorption_at_589_nm_per_μm": 0, "efficiency_of_an_ideal_solar_cell_0.5_μm_thick_by_direct_absorption_percent": 0.0}, "structure": {"cell": {"a": 7.341, "b": 7.365, "c": 9.03, "alpha": 104.08, "beta": 90.4, "gamma": 90.66}, "sites": [["C", "2i", 0.139, 0.2342, 0.4724], ["C", "2i", 0.1874, 0.7604, 0.9449], ["C", "2i", 0.3058, 0.2123, 0.5508], ["C", "2i", 0.3569, 0.7357, 0.8637], ["H", "2i", 0.0408, 0.3059, 0.5562], ["H", "2i", 0.086, 0.0973, 0.4115], ["H", "2i", 0.4333, 0.6244, 0.8952], ["H", "2i", 0.4351, 0.8665, 0.8919], ["B", "2i", 0.1256, 0.2056, 0.8869], ["B", "2i", 0.3837, 0.8009, 0.2813], ["N", "2i", 0.0533, 0.78, 0.0101], ["N", "2i", 0.4383, 0.1966, 0.6133], ["Cl", "2i", 0.1833, 0.3698, 0.3377], ["Cl", "2i", 0.3133, 0.6739, 0.6634], ["F", "2i", 0.0944, 0.0559, 0.7629], ["F", "2i", 0.139, 0.3723, 0.8441], ["F", "2i", 0.2358, 0.8109, 0.3755], ["F", "2i", 0.27, 0.1755, 0.9745], ["F", "2i", 0.3895, 0.6346, 0.1715], ["F", "2i", 0.3975, 0.9551, 0.2213]], "relaxed_in": "r²SCAN+rVV10", "starting_structure": "a measured one from the Crystallography Open Database"}, "ground_state": {"method": "r²SCAN+rVV10", "program": "dft", "energy_above_hull_meV_per_atom": 206, "magnetic_order": "none"}, "notes_on_the_results": {"notes": ["Every transition is moved up by 1.23 eV, which makes the least direct gap 6.27 eV, as in HSE06. That is also its band gap, to within 0.02 eV.", "The transition across r²SCAN+rVV10's least direct gap, at the zone-boundary point k = (0, 0.5, 0), is weak: its Kane energy 2|p|²/m is 0.02 eV, as a mean over polarisations. That is summed over the 2 transitions within about 0.03 eV of the lowest. The first transition at that point whose mean Kane energy is 1 eV or more lies 2.00 eV higher.", "Some polarisation reaches 1 per μm at 6.29 eV, and at 6.55 eV all of them do, a spread of 0.26 eV. The first polarisation lies at 30° from c and the last at 37° from a, 68° apart.", "Up to 13 eV, the mean ε₂, smoothed by 0.1 eV, has 5 peaks, of which the lowest in energy and the most prominent are 0.67 at 7.3 eV, 2.2 at 8.3 eV, 3.7 at 9.2 eV and 2.2 at 11.0 eV.", "The remaining notes are on the crystal's structure and ground state.", "Its volume ends 9% smaller than in the measured structure from which it began. The calculation leaves out thermal and zero-point expansion."]}, "run_times": {"this_property": ["HSE06 single point with band energies (40 atoms, 18 k-points, bands at 7 k-points): 59 s on 16 vCPUs (Intel Xeon).", "r²SCAN+rVV10 single point with independent-particle optics (40 atoms, 36 k-points, 18-point k-mesh for the optics, 200 bands, k·p interpolation between the k-points): 35 s on 16 vCPUs (Intel Xeon).", "r²SCAN+rVV10 single point with independent-particle optics (40 atoms, 36 k-points, 1 k-point for the optics, 70 empty bands): 18 s on 16 vCPUs (AMD EPYC).", "Together these used 30 vCPU-minutes."]}}